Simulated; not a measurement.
{"formula": "PrRuO3", "space_group": "Pnma", "property": "orbital make-up of the electronic states", "method": {"name": "r²SCAN, with Löwdin's projections of the states", "program": "our DFT code", "known_error": "In our tests on 61 crystals, our DFT code and VASP agreed within 0.05 eV on a centre and 1 point on a share nine times in ten, but another choice of orbitals often changes a share by 10 to 60% of itself, and typically moves a centre by 0.1 eV, or by 0.3 for an early metal's d and 0.7 for a metal's p."}, "notes": ["Our DFT code projects the states on free atoms' orbitals, made orthogonal by Löwdin's method, and our own script averages over energy, so counts and shares are approximate.", "A shell's centre is the mean energy of the middle 80% of its filled states, over all its element's atoms, and its marks are the means around their 10% and 90% points. Its count includes its share of the bonds, so a formally empty shell has one too.", "What a shell has below the lowest energy that is counted, as in the 2s bands of N, O and F, is left out, so its count can be short.", "Energies are from the valence-band top, and states are counted down to −12 eV. A shell may have gaps between its marks, so its centre is a mean and needn't be a level. Weight in a distant band can pull a mark far out, and the centre too.", "The shares of the highest filled and the lowest empty state are means over any states that are degenerate with them. Those within 0.3 eV can differ, since a flatter band nearby can outweigh that state.", "The rest of the states lies in shells that aren't named, such as most elements' outer s, or in no orbital, as between the atoms. Most metals' empty p shells aren't projected on, so their neighbours' counts and shares take in part of that weight.", "The d shell of Pr is wide enough to take in part of the neighbours' states, so its weight in the filled states can be too high.", "The remaining notes are on the crystal's structure and ground state.", "Pr is calculated as trivalent, with its 4f electrons held in the core, so their moment and levels are left out. Its PAW file is pslibrary's, regenerated with an added f projector that was set by agreement with VASP.", "Pr's filled 4f level can really lie above the anions' bands, and narrow the gap greatly.", "r²SCAN can choose the wrong magnetic order, or give one to a crystal that really has none."], "caution": "The crystal's structure or ground state is in some doubt; see the notes after the results.", "structure": {"cell": {"a": 6.017, "b": 7.743, "c": 5.332}, "sites": [["Pr", "4c", 0.0731, 0.25, 0.4723], ["Ru", "4a", 0, 0, 0], ["O", "4c", 0.4589, 0.25, 0.6011], ["O", "8d", 0.1953, 0.5472, 0.688]], "relaxed_in": "r²SCAN", "starting_structure": "a calculated one from the Materials Project"}, "values": {"filled_shells": {"Pr 5d": {"electrons_per_atom": 1.2, "centre_eV": -4.98, "lower_mark_eV": -6.6, "upper_mark_eV": -2.0}, "Ru 4d": {"electrons_per_atom": 6.3, "centre_eV": -2.74, "lower_mark_eV": -6.6, "upper_mark_eV": -0.3}, "O 2p": {"electrons_per_atom": 4.9, "centre_eV": -4.66, "lower_mark_eV": -6.6, "upper_mark_eV": -2.3}}, "shares_within_0.3_eV_of_the_valence_band_top_percent": {"Ru 4d": 73, "O 2p": 22, "Pr 5d": 2, "the rest": 2}, "shares_within_0.3_eV_of_the_conduction_band_bottom_percent": {"Ru 4d": 74, "O 2p": 21, "Pr 5d": 3, "the rest": 2}, "shares_of_the_highest_filled_state_percent": {"Ru 4d": 72, "O 2p": 24, "Pr 5d": 2, "the rest": 3}, "shares_of_the_lowest_empty_state_percent": {"Ru 4d": 74, "O 2p": 20, "Pr 5d": 4, "the rest": 2}}, "ground_state": {"method": "r²SCAN", "program": "our DFT code", "energy_above_hull_meV_per_atom": 49, "magnetic_order_without_4f_moments": "antiferromagnetic"}, "notes_on_the_results": {"notes": ["The remaining notes are on the crystal's structure and ground state.", "Against the structure on which the magnetic orders were first compared, the lowest one's relaxation shifts atoms by up to 0.06 Å.", "Without a U, the gap in r²SCAN of a compound with moments on an open d shell can be several times too narrow.", "The ground state leaves out spin–orbit coupling, which is strong on Ru, and can change or remove the moments, and with them the order and any gap."]}, "run_times": {"this_property": ["Our DFT code, r²SCAN single point with density of states (20 atoms, 120 k-points, 693-point k-mesh for the density of states, spin-polarised): 95 s on 16 vCPUs (AMD EPYC)."]}}